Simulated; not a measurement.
{"formula": "AgCuCdSiSe4", "space_group": "I-4", "property": "doping limits", "method": {"name": "r²SCAN supercells of the charged native defects, at one k-point, corrected for their size, and set against HSE06's band edges", "program": "VASP 6.6.1, with our DFT code for the band edges and the permittivity, and pydefect 0.10.1 for the correction", "known_error": "Where two crystals' limits differed by 0.75 eV or more, the one with the lower value had reached the higher measured carrier density in 26 of 26 p-type pairs, mostly against three oxides, and 36 of 47 n-type ones, and in wide gaps the limits can be too hopeful by 0.7 eV or more."}, "notes": ["A limit is the Fermi level at which the first of these native defects costs nothing, and says nothing of whether a dopant dissolves or is shallow.", "The remaining notes are on the crystal's structure and ground state.", "r²SCAN puts Cu's and Ag's filled d levels too high, so such a compound's gap is typically 0.6 to 1.1 eV too narrow, and can close."], "caution": "Some of these results are doubtful; see the notes after them.", "values": {"host_band_gap_eV": 1.37, "p_type_limit_above_valence_band_eV": 0.39, "n_type_limit_below_conduction_band_eV": 0.5, "growth_for_these_limits": "the only one that competing phases leave", "are_only_lower_bounds": true}, "structure": {"cell": {"a": 5.832, "c": 11.269}, "sites": [["Ag", "2a", 0, 0, 0], ["Cu", "2b", 0, 0, 0.5], ["Cd", "2c", 0, 0.5, 0.25], ["Si", "2d", 0, 0.5, 0.75], ["Se", "8g", 0.2054, 0.2622, 0.6265]], "relaxed_in": "r²SCAN", "starting_structure": "a calculated one from the Open Quantum Materials Database"}, "ground_state": {"method": "r²SCAN", "program": "our DFT code", "energy_above_hull_meV_per_atom": 12, "magnetic_order": "none"}, "notes_on_the_results": {"notes": ["The limits are from vacancies of Ag, Cu, Cd, Si and Se; the vacancy of a whole SiSe₄ ion; interstitial Ag, Cu, Cd, Si and Se; the antisites Se on Ag, Se on Cu, Se on Cd, Se on Si, Ag on Se, Cu on Se, Cd on Se, Cd on Ag, Cd on Cu, Si on Ag, Si on Cu, Si on Cd, Ag on Cd, Cu on Cd, Cu on Si, Cd on Si and Si on Se. Net charges are in brackets, with any spin. With its electrons paired, each is taken at its usual charges, or, if it has none, at growing charges of both signs, up to one that is too great for it, and beyond 4 only as far as its ions' full charges lead. Unpaired electrons are tried where one of those states has a level for them. A listed state needn't be the defect's stable one anywhere in the gap, and at a high charge may include carriers that the host traps beside it. No molecular ion was calculated as an interstitial. The supercell has 48 atoms, and its images lie 10.8 Å apart. There, at one mean-value k-point, away from Γ, VASP relaxed 86 defect structures with PBEsol, and then, with r²SCAN, each defect's best at each charge that it held. A relaxation stops, often at its first step in the second functional, once it is predicted to gain under 4 meV more in the first or 8 meV in the second, and that gain is counted. One that runs out of steps may have up to 50 meV left. The size correction (after Kumagai and Oba) uses a static permittivity of 10.1 to 11.6 by axis.", "Aligned by the mean electrostatic potential, HSE06's valence-band top lies 0.55 eV below r²SCAN's, and its conduction-band bottom 0.17 eV above r²SCAN's, whose gap is 0.66 eV with the supercell's settings. The chemical potentials are bounded by the crystal's competing phases, calculated in our DFT code with r²SCAN at 0 K. Any lower form of its own formula is ignored. These energies put the crystal 12 meV per atom above its competing phases of other formulas, which is within the functional's error, so it is taken as level with them, which narrows the chemical potentials' range or fixes them.", "p-type limit: 0.39 eV, counted from the valence-band top into the gap. With the Fermi level there, Cd on Ag (+) costs nothing. This is with chemical potentials, counted from the elements at 0 K, of 0.00 eV for Ag, −0.07 eV for Cu, −1.00 eV for Cd, −0.50 eV for Si and −0.54 eV for Se, in equilibrium with elemental Ag, solid Ag₈SiSe₆ from Alexandria, solid Cd₄SiSe₆ from the Materials Project, solid Cu₃SiSe₄ from OQMD and solid SiSe₂ (structure by analogy). The limit depends on how stable solid Ag₈SiSe₆ really is, for which only a predicted structure was used.", "In that growth, with the Fermi level at the valence-band top, the formation energies, in the order in which the donors would pin it, are −0.39 eV for Cd on Ag (+), −0.25 eV for Cd on Cu (+), 0.65 eV for Si on Cu (3+), 0.26 eV for interstitial Cu (+), 0.92 eV for Si on Ag (3+), 0.70 eV for Si on Cd (2+), 0.48 eV for interstitial Ag (+), 1.07 eV for interstitial Cd (2+), 1.24 eV for the Se vacancy (2+), 1.39 eV for Si on Cu (2+, spin 1/2), 1.40 eV for Si on Ag (2+, spin 1/2), 2.92 eV for the SiSe₄ vacancy (4+), 2.45 eV for Se on Ag (3+), 1.74 eV for interstitial Si (2+), 2.81 eV for Cu on Se (3+), 1.23 eV for Ag on Se (+), 1.24 eV for Si on Cd (+, spin 1/2), 1.36 eV for Cu on Se (+), 2.76 eV for Cd on Se (2+), 1.72 eV for the Se vacancy (+, spin 1/2), 1.91 eV for Se on Ag (+), 1.96 eV for Se on Cu (+), 2.23 eV for Cd on Se (+, spin 1/2), 2.77 eV for interstitial Cd (+, spin 1/2) and 2.87 eV for interstitial Si (+, spin 1/2). Where a defect costs more at a greater charge, by these energies it never takes that charge with the Fermi level in the gap. Cd on Ag (+) has 4 Se at 2.64 Å, where Ag had 4 Se at 2.63 Å.", "n-type limit: 0.50 eV, counted from the conduction-band bottom into the gap. With the Fermi level there, Ag on Cd (−) costs nothing. This is in the same growth. The limit depends on how stable solid Ag₈SiSe₆ really is, for which only a predicted structure was used.", "In that growth, with the Fermi level at the conduction-band bottom, the formation energies, in the order in which the acceptors would pin it, are −0.50 eV for Ag on Cd (−), −0.50 eV for the Cu vacancy (−), −0.41 eV for the Ag vacancy (−), −0.31 eV for Cu on Cd (−), −0.34 eV for the Cd vacancy (2−), 0.52 eV for Cd on Si (2−), 0.66 eV for Cu on Si (2−, spin 1/2), 1.16 eV for Cu on Si (3−), 0.66 eV for the Cd vacancy (−, spin 1/2), 2.73 eV for the Si vacancy (4−), 2.15 eV for the Si vacancy (3−, spin 1/2), 3.66 eV for Cu on Se (3−), 2.46 eV for the Se vacancy (2−), 1.31 eV for Cd on Si (−, spin 1/2), 2.67 eV for Si on Se (2−), 4.38 eV for Ag on Se (3−), 3.22 eV for Cu on Se (2−, spin 1/2), 3.35 eV for interstitial Se (2−), 3.75 eV for Cd on Se (2−), 2.10 eV for the Se vacancy (−, spin 1/2), 2.31 eV for Si on Se (−, spin 1/2), 2.38 eV for Ag on Se (−), 2.48 eV for Cu on Se (−), 2.92 eV for interstitial Se (−, spin 1/2) and 3.68 eV for Cd on Se (−, spin 1/2). Where a defect costs more at a greater charge, by these energies it never takes that charge with the Fermi level in the gap. Ag on Cd (−) has 4 Se at 2.66 Å, where Cd had 4 Se at 2.69 Å.", "Interstitial Si (4+), interstitial Si (3+), Se on Ag (2+), Se on Cu (3+), Se on Cu (2+), Se on Cd (4+), Se on Cd (2+), Se on Cd (3+), Se on Cd (+), Se on Si (2+), Se on Si (+), Ag on Se (3+), Ag on Se (2+), Cu on Se (2+), Cd on Se (4+) and Cd on Se (3+) are left out, since each doesn't hold that charge here, and takes electrons from the valence band or from distant atoms. Ag on Se (2−) and Cd on Se (4−) are left out, since each doesn't hold that charge here, and gives electrons to the conduction band or to distant atoms. Whether a defect holds a charge was tested only in PBEsol or r²SCAN, so a state that is left out might be held with the Fermi level between r²SCAN's band edge and HSE06's. The p-type limit lies beyond r²SCAN's own band edge, so such a state could pin the Fermi level sooner. Ag on Cu and Cu on Ag weren't calculated, being neutral at the ions' usual charges. But such an added ion may take another charge, so a limit may be too hopeful. A hole or an electron in a wide orbital that is made of a band's own states is taken to move with that band's edge from r²SCAN to HSE06. The formation energies above include that change, which is 0.17 eV for interstitial Cd (+, spin 1/2), 1.09 eV for Cu on Se (3+), 1.09 eV for Cd on Se (2+), 0.55 eV for the Cd vacancy (−, spin 1/2), 0.17 eV for Cd on Se (−, spin 1/2) and 0.55 eV for Cd on Si (−, spin 1/2)."]}, "run_times": {"this_property": ["Our DFT code, r²SCAN single point (8 atoms, 4×4×4 k-mesh): 8 s on 4 vCPUs (AMD EPYC).", "Our DFT code, HSE06 single point with band energies (8 atoms, 75 k-points, bands at 1 k-point): 58 s on 16 vCPUs (AMD EPYC).", "Our DFT code, r²SCAN single point with band energies (8 atoms, 5×5×5 k-mesh, bands at 4 k-points): 15 s on 4 vCPUs (AMD EPYC).", "Our DFT code, r²SCAN DFPT Γ-point phonons, permittivity and Born charges with their ground state (8 atoms, 200 k-points, further k-points of its own for the field's response): 75 s on 16 vCPUs (AMD EPYC).", "pydefect, finite-size charge corrections, 137 runs: 2 to 3 s each on 4 vCPUs, summing to 5.6 min.", "Its runs, timed or not, include those on the perfect crystal, and any on an element, but not those behind its hull of competing phases."]}}